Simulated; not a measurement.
{"formula": "Rb4CuCo2O7", "space_group": "P-1", "property": "magnetic ground state among collinear orders", "method": {"name": "r²SCAN+U (U = 3 eV on Cu and 2.3 eV on Co)", "program": "dft", "known_error": "On oxides and halides with a U in our tests, it told rightly whether a magnet has a net moment or is an antiferromagnet in 158 of 184, missed measured ordered moments by 0.3 μB on average, and gave an order to 10 of 11 that really have none. Its competing phases and elements may have used any of our builds. Put on one zero, their energies agreed within 0.13 meV per atom in nine of ten, but about one magnetic run in fifty ended in another state."}, "notes": ["The moments are spins alone, and a site's is that within a sphere whose radius is about 0.4 of its atom's shortest bond.", "A label such as O2 counts that element's sites, in the structure's order.", "In our tests on ten oxides and oxychlorides of divalent Cu, the gap in r²SCAN with a U missed measured ones by 0.4 eV on average, and was from 1.0 too narrow to 0.4 too wide.", "Where Cu is beyond divalent, the gap and the moments can be false: r²SCAN with a U gave both to LaCuO₃, whose films are paramagnetic metals (Wang et al., arXiv:2504.07369, 2025)."], "caution": "Some of these results are doubtful; see the notes after them.", "structure": {"cell": {"a": 6.346, "b": 7.228, "c": 7.24, "alpha": 115.26, "beta": 98.63, "gamma": 106.65}, "sites": [["Rb", "2i", 0.1942, 0.4242, 0.7773], ["Rb", "2i", 0.4515, 0.9423, 0.7202], ["Cu", "1a", 0, 0, 0], ["Co", "2i", 0.2682, 0.4203, 0.2672], ["O", "1h", 0.5, 0.5, 0.5], ["O", "2i", 0.0109, 0.7505, 0.7471], ["O", "2i", 0.2786, 0.6578, 0.2546], ["O", "2i", 0.2972, 0.2118, 0.0311]], "relaxed_in": "r²SCAN+U (U = 3 eV on Cu and 2.3 eV on Co)", "starting_structure": "a calculated one from the Open Quantum Materials Database"}, "values": {"magnetic_order": "antiferromagnetic", "kind_of_order_is_decided_in_this_method": true, "net_moment_μB_per_formula_unit": 0.0, "site_moments_μB": {"Cu": [0.63, -0.63], "Co": [2.88, -2.88], "O2": [0.47, -0.47], "O3": [0.49, -0.49], "O4": [0.45, -0.45]}, "list_of_orders": [{"order": "spins opposed in none of the Co–Cu pairs at 2.63 Å, all of the Co–Co pairs at 3.67 Å, none at 5.13 Å, half at 5.49 Å and none of the Co–Cu pairs at 5.86 Å", "energy_meV_per_magnetic_atom": -98}, {"order": "the ground state's order (spins opposed in none of the Co–Cu pairs at 2.63 Å, all of the Co–Co pairs at 3.67 Å, all at 5.13 Å, all at 5.49 Å and all of the Co–Cu pairs at 5.86 Å)", "energy_meV_per_magnetic_atom": -98}, {"order": "spins opposed in none of the Co–Cu pairs at 2.63 Å, all of the Co–Co pairs at 3.67 Å, all at 5.13 Å, none at 5.49 Å and none of the Co–Cu pairs at 5.86 Å", "energy_meV_per_magnetic_atom": -98}, {"order": "parallel spins", "energy_meV_per_magnetic_atom": 0}, {"order": "Co opposed to Cu (spins opposed in all of the Co–Cu pairs at 2.63 Å, none of the Co–Co pairs at 3.67 Å, none at 5.13 Å, none at 5.49 Å and all of the Co–Cu pairs at 5.86 Å)", "energy_meV_per_magnetic_atom": 82}]}, "ground_state": {"method": "r²SCAN+U", "program": "dft", "energy_above_hull_meV_per_atom": 46}, "notes_on_the_results": {"notes": ["By their coarse meshes of k-points, the list's energies can be several meV off.", "Spins are parallel out to 2.63 Å, and opposed in all of the Co–Co pairs at 3.62 Å and in all at 5.16 Å. The spins form alternating (0 1 −2) layers, 3.6 Å apart. The pairs that O bridges at over 140° are Co–O–Co at 3.62 Å (180°), all opposed.", "This is the lowest state found from 25 collinear starts. The list's distances and energies, per Cu or Co atom, are from rougher runs with fewer k-points, on the structure relaxed from parallel spins. With the two compared states relaxed and with the full k-points, this state lies 103 meV per Cu or Co atom below parallel spins. The list leaves out further states, from −98 up.", "The electrons with a U may settle in several states, and this is the lowest that a search found in this cell."]}}